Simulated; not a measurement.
{"formula": "KSbO3", "space_group": "Fd-3m", "property": "band gap", "method": {"name": "HSE06, without phonons or spin–orbit coupling, but for the values that name the coupling", "program": "dft", "known_error": "In our tests on 31 oxides and halides of Zn, Cd, Ga, In, Ge, Sn or Sb, HSE06's gap was nearly always narrower than the measured one, by 0.55 eV on average."}, "notes": ["HSE06's band edges were sought on its k-mesh, at points where the ground state's bands lie at or near their edges, and where its own levels pointed to a narrower gap. So a place that symmetry doesn't fix is usually taken from those bands, and is only rough.", "The change that spin–orbit coupling makes to the gap is from HSE06 made self-consistent with it.", "Coordinates of k are in the reciprocal axes of the conventional cell.", "The remaining notes are on the crystal's structure and ground state.", "A real form can lie above another if it is made at high pressure or temperature. DFT can also misrank two forms, as r²SCAN puts rutile above anatase, and hcp Co above bcc."], "caution": "The crystal's structure or ground state is in some doubt; see the notes after the results.", "values": {"band_gap_eV": 3.15, "gap_type": "indirect", "valence_top_at": "near k = (0.67, 0.67, 0)", "conduction_bottom_at": "Γ", "least_direct_gap_eV": 3.42, "least_direct_gap_at": "Γ", "band_gap_with_spin_orbit_eV": 3.15, "least_direct_gap_with_spin_orbit_eV": 3.41}, "structure": {"origin_choice": 2, "cell": {"a": 10.491}, "sites": [["K", "16c", 0, 0, 0], ["Sb", "16d", 0.5, 0.5, 0.5], ["O", "48f", 0.4305, 0.125, 0.125]], "relaxed_in": "r²SCAN", "starting_structure": "a calculated one from the Materials Project"}, "ground_state": {"method": "r²SCAN", "program": "dft", "energy_above_hull_meV_per_atom": 20, "band_gap_eV": 2.14, "band_gap_with_spin_orbit_eV": 2.15, "magnetic_order": "none"}, "notes_on_the_results": {"notes": ["The remaining notes are on the crystal's structure and ground state.", "The crystal lies 20 meV per atom above another structure of this formula, a measured one (COD 1011292) in space group Pn-3."]}, "run_times": {"this_property": ["HSE06 single point with band energies, 3 runs (20 atoms): from 10 s (3×3×3 k-mesh, bands at 1 k-point) to 15 s (3×3×3 k-mesh, bands at 3 k-points) on 16 vCPUs (AMD EPYC), summing to 35 s.", "HSE06+SOC single point with band energies (20 atoms, 16 k-points, bands at 1 k-point): 37 s on 32 vCPUs (AMD EPYC).", "Together these used 29 vCPU-minutes."]}}